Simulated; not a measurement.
{"formula": "Sr3Ru2O7", "space_group": "I4/mmm", "property": "electric field gradients and quadrupole couplings", "method": {"name": "r²SCAN", "program": "dft", "known_error": "In our tests on 74 crystals, none a known magnet or with a U, 83 quadrupole couplings lay typically 10% from the measured ones, but small ones can be far off, and in four salts with nearly degenerate d orbitals Fe's Mössbauer splittings were mostly 1.6 to 3 times too large."}, "notes": ["The gradients are for atoms at rest. Vzz is the tensor's principal value of largest size. A coupling is the size of eQVzz/h, for the isotope's tabulated quadrupole moment Q (Stone, IAEA, INDC(NDS)-0833, 2021). A site's number counts its element's sites in the structure's order.", "The gradients are those of the magnetic state, whose order, uneven filling of the orbitals or slight distortion can give a site a gradient or an asymmetry that the structure's symmetry forbids. Where it makes a site's atoms differ, the largest is given. An NQR line leaves out the hyperfine field of that order, which would split it.", "The remaining notes are on the crystal's structure and ground state.", "A real form can lie above another if it is made at high pressure or temperature. DFT can also misrank two forms, as r²SCAN puts rutile above anatase, and hcp Co above bcc.", "Without a U, r²SCAN can turn an insulating oxide or halide with moments into a metal.", "r²SCAN can give a metal moments that are too large, or that the real one lacks, and can choose the wrong order."], "caution": "Some of these results are doubtful; see the notes after them.", "values": {"sites": {"Sr1": {"Vzz_1e21_V_per_m2": 0.54, "asymmetry": 0.0, "isotope": "87Sr", "quadrupole_coupling_size_MHz": 4.0, "highest_NQR_line_MHz": 0.666}, "Sr2": {"Vzz_1e21_V_per_m2": -4.39, "asymmetry": 0.0, "isotope": "87Sr", "quadrupole_coupling_size_MHz": 32.4, "highest_NQR_line_MHz": 5.4}, "Ru": {"Vzz_1e21_V_per_m2": null}, "O1": {"Vzz_1e21_V_per_m2": 7.88, "asymmetry": 0.0, "Vzz_axis": "along c (towards a neighbouring Ru)", "isotope": "17O", "quadrupole_coupling_size_MHz": 4.88, "highest_NQR_line_MHz": 1.46}, "O2": {"Vzz_1e21_V_per_m2": 6.46, "asymmetry": 0.0, "Vzz_axis": "along c (towards a neighbouring Ru)", "isotope": "17O", "quadrupole_coupling_size_MHz": 4.0, "highest_NQR_line_MHz": 1.2}, "O3": {"Vzz_1e21_V_per_m2": 10.4, "asymmetry": 0.01, "Vzz_axis": "at right angles to c (towards a neighbouring Ru)", "isotope": "17O", "quadrupole_coupling_size_MHz": 6.42, "highest_NQR_line_MHz": 1.93}}}, "structure": {"cell": {"a": 3.942, "c": 20.277}, "sites": [["Sr", "2a", 0, 0, 0], ["Sr", "4e", 0, 0, 0.1837], ["Ru", "4e", 0, 0, 0.4024], ["O", "2b", 0, 0, 0.5], ["O", "4e", 0, 0, 0.3043], ["O", "8g", 0, 0.5, 0.0964]], "relaxed_in": "r²SCAN", "starting_structure": "a calculated one from the Materials Project"}, "ground_state": {"method": "r²SCAN", "program": "dft", "energy_above_hull_meV_per_atom": 6, "magnetic_order": "ferromagnetic", "kind_of_order_is_decided_in_this_method": false}, "notes_on_the_results": {"notes": ["In 10²¹ V/m², Vzz comes out as −0.71 (asymmetry 0.00) at Ru. That isn't given as a value, since it changes much with the k-points.", "By Löwdin's projections, O1's p orbital along the axis of Vzz holds 1.52 electrons, and the two across it 1.71 each on average; O2's p orbital along the axis of Vzz holds 1.53 electrons, and the two across it 1.71 each on average; O3's p orbital along the axis of Vzz holds 1.48 electrons, and the two across it 1.73 each on average. These counts move charge from anions to cations, so they compare only between sites with like neighbours, and to about 0.03 electron. They can explain a change of tens of percent in a gradient, but no smaller one.", "At Sr1 and Sr2, a coarser mesh of k-points may change the gradient by up to a quarter, or by 0.04 × 10²¹ V/m² where it is small.", "The remaining notes are on the crystal's structure and ground state.", "The crystal lies 6 meV per atom above another structure of this formula, one from the Materials Project in space group Ccce.", "The magnetic order is undecided, since the lowest states are too close to rank with confidence.", "The ground state leaves out spin–orbit coupling, which is strong on Ru, and can change or remove the moments, and with them the order and any gap."]}, "run_times": {"this_property": ["r²SCAN single point with electric field gradients, 2 runs (12 atoms, spin-polarised): 13 s (1,152 k-points) and 17 s (675 k-points) on 16 vCPUs.", "r²SCAN single point (12 atoms, 784 k-points, spin-polarised): 30 s on 16 vCPUs (Intel Xeon).", "Together these used 16 vCPU-minutes."]}}